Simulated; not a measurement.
{"formula": "MgCN2", "space_group": "R-3m", "property": "point defect", "of": {"defect": "Mg vacancy"}, "method": {"name": "r²SCAN supercell at one k-point, searched from several starting structures in PBEsol, corrected for its size, and set against HSE06's band edges", "program": "VASP 6.6.1, with our DFT code for the band edges and the permittivity, and pydefect 0.10.1 for the correction", "known_error": "This sort of defect wasn't checked systematically, but donors' levels deeper than 0.1 eV were 0.4 eV from measured ones on average, and anion vacancies' 0.6 eV, and localised holes were up to 0.8 eV too deep; formation energies were 0.5 eV off for Schottky and Frenkel pairs, nearly all in halides, and a like calculation of neutral oxygen vacancies was 0.8 eV off."}, "notes": ["Charges from +2 to −2 were calculated, in a supercell of 60 atoms whose images lie 9.5 Å apart. There, at one mean-value k-point, away from Γ, VASP relaxed 26 defect structures with PBEsol, and then, with r²SCAN, the best at each charge that the defect held. A relaxation stops, often at its first step in the second functional, once it is predicted to gain under 4 meV more in the first or 8 meV in the second, and that gain is counted. One that runs out of steps may have up to 50 meV left. The size correction (after Kumagai and Oba) uses a static permittivity of 6.1 to 12.1 by axis.", "At a charge of 0 or above, the vacancy's holes can bond the anions around it in many ways. So further starting structures brought those anions together, or moved one towards the empty site. The most promising new structures, if any, were also relaxed in r²SCAN, and count where it finds them clearly lower. A still lower one isn't ruled out.", "The remaining notes are on the crystal's structure and ground state.", "The gap in r²SCAN is typically 20 to 30% too narrow, by our tests."], "caution": "Some of these results are doubtful; see the notes after them.", "values": {"host_band_gap_eV": 5.08, "stable_charges": [0, -1, -2], "further_charges_may_be_stable": true, "transition_levels": [{"charges": "0/-1", "above_valence_band_eV": null, "below_conduction_band_eV": null}, {"charges": "-1/-2", "above_valence_band_eV": 1.69, "below_conduction_band_eV": 3.4, "kind": "hole localised at the defect"}], "formation_energy_with_fermi_level_at_valence_band_top_eV": {"0": null, "-1": 6.69, "-2": 8.37}, "formation_energy_with_fermi_level_in_mid_gap_eV": 3.29, "growth_for_these_energies": {"favours_the_defect": "most", "chemical_potentials_from_elements_at_0_K_eV": {"Mg": -0.95}, "in_equilibrium_with": ["elemental C", "N₂ gas at 1000 K and 1 bar"]}, "opposite_growth": {"chemical_potentials_from_elements_at_0_K_eV": {"Mg": -0.8}, "in_equilibrium_with": ["elemental C", "solid Mg₃N₂ from the Materials Project"], "adds_to_formation_energy_eV": 0.16}, "unpaired_electrons": {"-1": 1, "-2": 0}, "capture_of_a_carrier": {"charge_before": -1, "captures": "electron", "zero_phonon_line_eV": 3.4, "relaxation_energy_eV": 0.86, "mean_phonon_energy_meV": 63, "huang_rhys_factor": 13.7, "classical_barrier_to_nonradiative_capture_eV": 1.86, "emission_peak_if_radiative_eV": 2.53, "emission_width_at_300_K_eV": 0.6}}, "structure": {"cell": {"a": 3.264, "c": 14.125}, "sites": [["Mg", "3a", 0, 0, 0], ["C", "3b", 0, 0, 0.5], ["N", "6c", 0, 0, 0.4134]], "relaxed_in": "r²SCAN", "starting_structure": "a calculated one from the Materials Project"}, "ground_state": {"method": "r²SCAN", "program": "our DFT code", "energy_above_hull_meV_per_atom": 0, "magnetic_order": "none"}, "notes_on_the_results": {"notes": ["Aligned by the mean electrostatic potential, HSE06's valence-band top lies 0.53 eV below r²SCAN's, and its conduction-band bottom 0.26 eV above r²SCAN's, whose gap is 4.29 eV with the supercell's settings. Unless it is said below, a deep level stays put while those edges move, so its depth changes by that edge's shift.", "The level (0/−1) isn't given: a further hole may well be held like the one before it, but this method can't show how deeply. At the level (−1/−2) the hole is localised on and around one N (one with 1 C and 2 Mg neighbours). Its energy is taken from the orbital that it empties, in the distorted cell with that orbital filled, since r²SCAN would spread it out, and moves with the valence-band top from r²SCAN to HSE06. It isn't known whether the defect can turn positive.", "At a charge of −2, its 6 nearest N (at first 2.20 Å away) move about 0.25 Å outwards. At a charge of −1 the defect has the localised hole. 40% of its orbital is on one N, with 35% on another N nearby. The first N's bond to C, of 1.21 Å, hardly changes, and its 2 bonds to Mg, of 2.10 Å, lengthen by 0.08 Å.", "At a charge of 0 it or the atoms near it can rearrange, but the best such structure that was found misses being stable by 0.74 eV where it comes nearest: one N atom nearby moves 1.0 Å, and then has 1 C at 1.27 Å and 1 N at 1.49 Å, while one other N atom moves 0.9 Å.", "At a charge of −1 the defect can capture an electron from the conduction-band bottom, which frees 3.40 eV. The atoms then move, by 1.6 amu^½ Å in mass-weighted distance, and give 0.86 eV to phonons, so the emission peaks at 2.53 eV. Of that relaxation, 0.43 eV is the correction for the cell's size, mostly for the ions' polarisation beyond it. The motion and its forces are only those within the cell. By the forces that set off that motion, the phonons' mean energy is 63 meV, and so the Huang–Rhys factor is 14. That makes the band 0.55 eV wide at half its height in the cold, and 0.60 eV at 300 K. The two states' parabolas cross 1.9 eV up, which is the classical barrier to capture without light. Any error in HSE06's gap passes into these energies. Stiff modes rule the phonons' mean energy, so the Huang–Rhys factor is a lower bound. The electron is taken from its band's edge, though by this method it first traps itself in this crystal, by 0.82 eV, which would lower the zero-phonon line by as much. In our tests in GaN, this method's emission peaks were 0.15 to 0.9 eV too low.", "These further numbers aren't settled. By r²SCAN's own states, at +2, +1, 0, −1 and −2, without the trapped one, (0/−1) lies 0.46 eV above the valence-band top. A carrier in a wide orbital is counted from its band edge there, and moves with it from r²SCAN to HSE06. The energy of so spread a hole depends on the cell. At its one k-point, the perfect crystal's highest filled level lies 0.18 eV below the valence-band top.", "By this method a hole also traps itself in the perfect crystal, by 0.18 eV, so no more than the rest of its depth binds it to the defect.", "These numbers aren't settled, and are only for information. With the Fermi level at the valence-band top, the formation energy came out at 6.44 eV or less at a charge of 0. A bound isn't a run's energy, but that of the next charge with a weakly bound carrier added.", "With the Fermi level at the valence-band top, the formation energy is 7.71 eV at a charge of +2. By these runs that charge is never stable, and in a larger cell the defect may not keep it.", "N₂ is taken as no richer than at 1000 K and 1 bar, and all else is at 0 K. With the Fermi level less than 0.90 eV below the conduction-band bottom its energy is below zero, so it would form until it had pushed the Fermi level back.", "Only the nearest neighbours are listed, so longer bonds may be left out. HSE06 often makes so wide a gap too narrow, by a few tenths of an eV or, in the widest, by over 2 eV, so levels may lie further from one edge or both than is given, and one just inside the true gap may be missed. The edges' error also passes into the formation energies of charged states, and of those with a shallow or localised carrier.", "The remaining notes are on the crystal's structure and ground state.", "Learned potentials relaxed some other structures of this formula and put them higher, and DFT didn't calculate them, so one may still be lower."]}, "run_times": {"this_property": ["Our DFT code, r²SCAN single point (4 atoms, 196 k-points): 2 s on 4 vCPUs (AMD EPYC).", "Our DFT code, HSE06 single point with band energies (4 atoms, 108 k-points, bands at 3 k-points): 5 s on 16 vCPUs (AMD EPYC).", "Our DFT code, r²SCAN single point with band energies (4 atoms, 392 k-points, bands at 4 k-points): 2 s on 4 vCPUs (AMD EPYC).", "Our DFT code, r²SCAN DFPT Γ-point phonons, permittivity and Born charges with their ground state (4 atoms, 196 k-points, further k-points of its own for the field's response): 5 s on 4 vCPUs (AMD EPYC).", "pydefect, finite-size charge corrections, 32 runs: 2 to 3 s each on 4 vCPUs, summing to 72 s.", "Its runs, timed or not, include those on the perfect crystal, and any on an element, but not those behind its hull of competing phases."]}}